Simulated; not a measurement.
{"formula": "KCo2ScCl8", "space_group": "C2/m", "property": "Bader charges", "method": {"name": "r²SCAN+U+rVV10 (U = 2.3 eV on Co), with Bader's analysis of the density", "program": "our DFT code", "known_error": "In our tests on over 100 crystals, our DFT code's and VASP's mean charges of an element differed by 0.01 e in the median, and by about 0.3 e at most, in perchlorates, where our DFT code's match a calculation with all the electrons."}, "notes": ["A Bader charge is not an oxidation state: in a salt it's usually smaller, and in an alloy it also counts how the atoms share the space.", "Our own script averages the atoms' charges, and gives any maximum of the density on a bond between two like atoms of a non-metal or metalloid to those atoms.", "The remaining notes are on the crystal's structure and ground state.", "In our tests on five chlorides and bromides, the gap in r²SCAN with a U was up to 1.5 eV too narrow.", "r²SCAN+U+rVV10 can choose the wrong magnetic order, or give one to a crystal that really has none."], "structure": {"cell": {"a": 10.017, "b": 7.112, "c": 8.871, "beta": 97.28}, "sites": [["K", "2a", 0, 0, 0], ["Co", "4i", 0.3872, 0, 0.7198], ["Sc", "2c", 0, 0, 0.5], ["Cl", "4i", 0.2452, 0, 0.4947], ["Cl", "4i", 0.3104, 0, 0.9417], ["Cl", "8j", 0.0274, 0.243, 0.7056]], "relaxed_in": "r²SCAN+U+rVV10 (U = 2.3 eV on Co)", "starting_structure": "a calculated one from the Alexandria database"}, "values": {"mean_charges_e": {"K": 0.89, "Co": 1.24, "Sc": 2.02, "Cl": -0.67}, "mean_basin_volumes_Å3": {"K": 22.4, "Co": 12.9, "Sc": 9.6, "Cl": 31.0}}, "ground_state": {"method": "r²SCAN+U+rVV10", "program": "our DFT code", "energy_above_hull_meV_per_atom": 77, "magnetic_order": "antiferromagnetic"}, "notes_on_the_results": {"notes": ["The basins leave out 3% of the cell, where the density is under 0.001 electrons per bohr³."]}, "run_times": {"this_property": ["Our DFT code, r²SCAN+U+rVV10 single point with Bader charges (24 atoms, 72 k-points, spin-polarised): 74 s on 16 vCPUs (Intel Xeon)."]}}